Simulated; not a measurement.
{"step": "Ru(CH3C(O)CHC(CH2)O)(acac)(CO)2* → Ru(acac)(CO)2* + CH3C(O)CHC(CH2)O*", "abbreviations": {"acac": "acetylacetonate, C5H7O2"}, "face": "RuAl(110)", "about": "Part of a network of reactions for the thermal atomic layer deposition of RuAl on itself. The slab was cut from the crystal at rev-vdW-DF2's lattice (a = 2.993 Å), and is 6.3 Å thick, with its lowest 50% of atoms held and Al and Ru outermost. In rev-vdW-DF2 its surface energy is 42% above that of the lowest face that was tried, (100), at chemical potentials midway between those of the film's equilibria with its two neighbouring solids. In rev-vdW-DF2's tests of this slab with Cl, CO and an adatom, a finer k-mesh than the energies' moved an energy of adsorption by up to 0.007 eV (0.4%), a wider cell (where the site was the same) by 0.01 eV (0.6%), and more held layers by 0.05 eV (2.7%), where the percentages are of those energies' mean size. The clean slab has no moment in rev-vdW-DF2, but r²SCAN+rVV10 has a magnetic state that is 1 meV an atom lower, which isn't used.", "method": "Plane-wave PAW DFT in our DFT code. rev-vdW-DF2 made the structures and vibrations, from starts that learned potentials proposed, and r²SCAN+rVV10, optB88-vdW and RPBE are single points on those structures. optB88-vdW is close kin to rev-vdW-DF2, so their agreement shows little, and RPBE has no dispersion, so it binds large fragments too weakly. A star marks what is adsorbed. Each fragment is alone in its cell on a clean face, where a film that grows is crowded and rough. Energies are electronic, with no zero-point energy unless they say so. The slab is Al56Ru56, with its lowest 56 atoms held, in a cell of 1.77 nm² by 27.5 Å, with a dipole correction. Its k-mesh is 2×2 shifted for structures and 3×3 shifted for energies, which are extrapolated from a Gaussian smearing of 0.2 eV. Each energy had a search for lower electronic states. rev-vdW-DF2's also tested for a magnet, and the other methods have spin only where it found one. Wavenumbers are with the slab held still, so by the reduced mass the stretch of a bond to one of its atoms is too low, by up to about half where that atom is much the lighter. Reactants and products are each at their lowest found, and apart, from runs that aren't among those timed here. Atoms count as bonded within 1.22 times the sum of their covalent radii plus 0.1 Å, and hollows of different stacking aren't told apart.", "search": "The learned potential PET-MAD began 32 scans, and refined the lowest, which it also tried at 24 other places. Another learned potential climbed from 32 copies of the lowest tops. A second search began from a low pose of Ru(CH3C(O)CHC(CH2)O)(acac)(CO)2* that DFT had relaxed. DFT tried 3 of the lowest paths, and a lower one may exist. Moves between sites and conformers are taken to be faster than the step. One calculator jumped between all these structures, which is the likely cause of any warning on its trajectory's energy.", "known_errors": ["Against 15 barriers of small molecules on Ru, Rh, Ir and NiAl, derived from measurements (three are those of functionals that match molecular beams, one of them RPBE), the mean absolute error was 0.41 eV (46% of the mean size) in rev-vdW-DF2, 0.50 (55%) in r²SCAN+rVV10, 0.35 (39%) in optB88-vdW and 0.16 (18%) in RPBE. On average rev-vdW-DF2 put the 7 from the gas 0.56 eV (77%) too low, the 5 splittings on the surface 0.29 eV (31%) too low and the 3 recombinations 0.28 eV (22%) too high. In rev-vdW-DF2, 29 differences between them of over 0.2 eV (0.87 on average) were 58% off, and 86% had the right sign. So rev-vdW-DF2 missed our pass mark (0.2 eV and 25%, with differences under 50% off and 85% right in sign). RPBE met it. Trends between faces are barely tested. No measured case had a halogen, a precursor or a large ligand, or was on Mo or a silicide.", "In all 26 whole reactions that were checked against tabulated enthalpies (of metal halides, carbonyls and RuO₄), all four methods put the way from the gaseous precursor to the film too far uphill, by a mean 1.6 to 1.9 eV a molecule (47% to 57% of the mean size). Their spread doesn't show this error, and how it's shared among the steps is unknown.", "A random 162 steps were searched again on PET-MAD alone, about three times as hard and from another seed. In rev-vdW-DF2 its top was over 0.1 eV lower (about 14% of a typical barrier) in 24, and that much higher in 11. Only 10 of the lower ones were converged saddles that lead to the products, and those were at most 0.5 eV lower.", "As a test of the program alone, VASP made r²SCAN+rVV10 single points on the same structures for 1099 steps of smaller fragments without spin. Its barriers differed from our DFT code's by a mean 0.004 eV (0.6% of their mean size), and by at most 0.03."], "outcome": "The top is a saddle that was converged on DFT's forces, with a negative curvature along its mode. DFT relaxations from its two sides gave the structures before and after it. Those could stop at 0.05 eV/Å, so either may be a shelf and no true minimum.", "top_above_the_reactants_eV": {"rev-vdW-DF2": 0.62, "r²SCAN+rVV10": 0.71, "optB88-vdW": 0.51, "RPBE": -0.28, "range": "0.99 eV, 187% of their mean size (0.20 eV without RPBE)"}, "reaction_energy_eV": {"rev-vdW-DF2": -0.6, "r²SCAN+rVV10": -0.4, "optB88-vdW": -0.58, "RPBE": -1.09, "range": "0.69 eV, 103% of their mean size (0.20 eV without RPBE)", "signs": "agree"}, "rates": {"about": "By transition-state theory, at kT/h over the highest in free energy of the top and the two sides, with no tunnelling, diffusion or count of equivalent paths. Where two fragments meet, a constant is per site, and is to be multiplied by both coverages. The adsorbate's atoms vibrate harmonically on a rigid slab, with imaginary modes and those under 50 cm⁻¹ raised to that, which understates the entropy of what is loosely bound.", "°C": [200, 300, 400], "forward": {"rev-vdW-DF2_zero_point_change_to_the_top_eV": -0.01, "rev-vdW-DF2_prefactor_over_the_top_at_300_°C_per_s": "4.3e+14", "log10_rate_constant_per_s": {"rev-vdW-DF2": [8.2, 9.3, 10.2], "r²SCAN+rVV10": [7.1, 8.5, 9.4], "optB88-vdW": [9.3, 10.3, 11.0], "RPBE": [13.0, 13.1, 13.1], "range": [5.9, 4.6, 3.7], "range_without_RPBE": [2.2, 1.8, 1.6]}}, "backward": {"rev-vdW-DF2_zero_point_change_to_the_top_eV": 0.01, "rev-vdW-DF2_prefactor_over_the_top_at_300_°C_per_s": "6.7e+13", "log10_rate_constant_per_s": {"rev-vdW-DF2": [0.8, 3.1, 4.7], "r²SCAN+rVV10": [1.9, 4.0, 5.5], "optB88-vdW": [2.1, 4.1, 5.6], "RPBE": [0.4, 2.5, 4.0], "range": [1.7, 1.6, 1.6], "range_without_RPBE": [1.3, 1.0, 0.9]}}}, "in_rev-vdW-DF2": {"apart": {"Ru(CH3C(O)CHC(CH2)O)(acac)(CO)2*": "Ru to 1 Al and 2 Ru; C to 1 Ru (×6); O to 1 Al (×2); O to 2 Al and 1 Ru; C to 1 Al and 1 Ru; O to 1 Ru", "Ru(acac)(CO)2*": "Ru to 1 Al and 2 Ru; C to 1 Ru (×4); O to 1 Ru", "CH3C(O)CHC(CH2)O*": "C to 1 Al and 1 Ru; C to 1 Ru (×3); O to 1 Al; O to 2 Al and 1 Ru"}, "along_the_path": {"before": {"eV_against_the_top_on_the_structures_mesh": -0.08, "parting_Ru1–O6_Å": 2.24, "bonded": "Ru to 1 Al and 2 Ru; C to 1 Ru (×5); O to 1 Al; O to 1 Al and 1 Ru; O to 1 Ru (×2)"}, "top": {"eV_against_the_top_on_the_structures_mesh": 0.0, "parting_Ru1–O6_Å": 2.67, "bonded": "Ru to 1 Al and 2 Ru; C to 1 Ru (×5); O to 1 Al; O to 1 Al and 1 Ru; O to 1 Ru"}, "after": {"eV_against_the_top_on_the_structures_mesh": -0.17, "parting_Ru1–O6_Å": 3.33, "bonded": "Ru to 1 Al and 2 Ru; C to 1 Ru (×5); O to 2 Al and 1 Ru; O to 1 Al and 1 Ru; O to 1 Ru"}}, "at_the_top": {"bonds_to_the_slab_Å": {"Ru1–Ru(s)": [2.6, 2.78], "Ru1–Al(s)": [3.06], "C2–Ru(s)": [2.2], "C5–Ru(s)": [2.23], "O6–Al(s)": [1.89], "C7–Ru(s)": [2.21], "C9–Ru(s)": [2.21], "O14–Al(s)": [1.89], "O14–Ru(s)": [2.21], "O20–Ru(s)": [2.19], "C31–Ru(s)": [2.0]}, "own_bonds_Å": {"C2–C5": 1.46, "C5–O6": 1.37, "C5–C7": 1.44, "C7–C9": 1.48, "C9–C10": 1.51, "C9–O14": 1.36, "C15–C19": 1.49, "Ru1–O20": 2.09, "C19–O20": 1.3, "C19–C21": 1.39, "C21–C23": 1.42, "C23–C24": 1.51, "Ru1–O28": 2.1, "C23–O28": 1.27, "Ru1–C29": 1.8, "C29–O30": 1.17, "Ru1–C31": 2.02, "C31–O32": 1.22}, "bader_charge_e": -2.18, "bader_charges_e": {"Ru1": 0.84, "C2": -0.16, "C5": 0.46, "O6": -1.29, "C7": -0.12, "C9": 0.48, "C10": 0.03, "O14": -1.23, "C15": 0.0, "C19": 0.67, "O20": -1.12, "C21": -0.04, "C23": 0.79, "C24": 0.02, "O28": -1.08, "C29": 0.88, "O30": -1.12, "C31": 0.6, "O32": -1.11}, "work_function_eV": {"clean": 4.91, "with_it": 4.09}, "d_band_centre_of_the_bonded_atoms_when_clean_eV": -0.83, "largest_move_of_a_slab_atom_Å": 0.25, "wavenumbers_cm-1": "68i 32 40 54 57 68 77 86 106 119 128 137 140 147 154 164 181 183 209 221 232 248 257 268 297 313 331 360 397 413 419 422 428 433 441 481 495 512 522 558 569 576 578 606 633 659 661 774 803 845 868 915 936 942 953 981 993 1001 1010 1011 1013 1108 1180 1183 1238 1242 1257 1313 1344 1345 1352 1383 1388 1410 1412 1417 1418 1423 1424 1482 1533 1559 1911 2717 2907 2943 2955 2960 2997 3014 3017 3032 3036 3042 3054 3110", "structure_Å": "Ru1 0.00 0.00 2.28; C2 -1.77 4.15 2.11; H3 -0.84 3.94 2.65; H4 -2.32 4.98 2.57; C5 -2.58 2.94 1.92; O6 -1.88 1.79 1.66; C7 -4.01 2.87 2.04; H8 -4.47 3.74 2.52; C9 -4.89 1.68 2.06; C10 -5.84 1.54 3.22; H11 -6.37 2.48 3.41; H12 -6.58 0.75 3.03; H13 -5.27 1.28 4.13; O14 -4.44 0.48 1.58; C15 3.23 2.85 3.21; H16 3.26 3.36 2.22; H17 4.05 2.12 3.21; H18 3.41 3.60 3.99; C19 1.93 2.14 3.38; O20 1.57 1.37 2.39; C21 1.17 2.26 4.54; H22 1.55 2.94 5.29; C23 -0.05 1.60 4.84; C24 -0.77 1.97 6.12; H25 -1.81 2.21 5.88; H26 -0.30 2.81 6.64; H27 -0.78 1.09 6.79; O28 -0.62 0.69 4.16; C29 0.78 -1.51 2.88; O30 1.23 -2.53 3.24; C31 -1.64 -1.07 1.80; O32 -2.58 -1.72 2.23; Al(s) 1.50 -1.40 0.01; Ru(s) 1.44 1.16 0.21; Ru(s) -0.99 -0.65 -0.03; Ru(s) -1.04 4.72 0.12; Ru(s) -3.53 3.08 -0.10; Al(s) -0.97 2.04 0.03; Ru(s) -5.88 1.31 0.12; Al(s) -3.40 0.28 0.01"}}, "notes": ["Whatever has over nine atoms other than H is in a wider cell than the rest. Each energy is taken against its own cell's clean slab.", "In RPBE the top lies below the reactants or the products, so the barrier is only the rise to the higher of those."], "run_times": ["a search for a fragment's poses with the learned potential PET-MAD (144 atoms): 1,433 s on 16 vCPUs (Intel Xeon).", "a search for a step's saddles with the learned potential PET-MAD, 2 runs (144 atoms): 1,235 to 2,595 s each on 16 vCPUs (AMD EPYC).", "rev-vdW-DF2 search for a saddle and its ends in our DFT code, with the learned potential PET-MAD choosing the steps, 3 runs (144 atoms): 1,061 to 3,386 s each on 16 vCPUs (AMD EPYC, Intel Xeon).", "rev-vdW-DF2 relaxation of a slab in our DFT code (112 atoms): 59 s on 16 vCPUs (Intel Xeon).", "rev-vdW-DF2 single point on a slab in our DFT code, with a search for lower electronic states, 3 runs (112 to 144 atoms): 66 to 685 s each on 16 vCPUs (AMD EPYC, Intel Xeon).", "r²SCAN+rVV10 single point on a slab in our DFT code, with a search for lower electronic states, 2 runs (112 to 144 atoms): 235 to 663 s each on 16 vCPUs (AMD EPYC, Intel Xeon).", "optB88-vdW single point on a slab in our DFT code, with a search for lower electronic states, 2 runs (112 to 144 atoms): 81 to 145 s each on 16 vCPUs (AMD EPYC, Intel Xeon).", "RPBE single point on a slab in our DFT code, with a search for lower electronic states, 2 runs (112 to 144 atoms): 84 to 316 s each on 16 vCPUs (Intel Xeon).", "searches for saddles and their ends with a learned potential, and not DFT (144 atoms): 34 s on one shared H100.", "rev-vdW-DF2 force constants of an adsorbate by finite differences in our DFT code, 6 runs (144 atoms): 814 to 3,923 s each on 16 vCPUs (AMD EPYC, Intel Xeon)."]}